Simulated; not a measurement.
{"formula": "Ho3Os4Si13", "space_group": "Pm-3n", "property": "plasma frequency and Fermi velocity", "method": {"name": "r²SCAN", "program": "Our DFT code and BoltzTraP2 26.3.1", "known_error": "In our tests on 28 metals, its plasma frequencies missed the measured ones by 13% in the median and were mostly too high, most of all in the magnets Fe and FeSn, at 1.7 and 2.6 times the measured."}, "notes": ["BoltzTraP2 interpolated the bands from 231 irreducible k-points. The sums over the Fermi surface are at 300 K, without spin–orbit coupling. The plasma frequency is Drude's, unscreened. All electrons are taken to have one mean free path λ, which isn't calculated. Correlations that make electrons heavier are left out.", "The remaining notes are on the crystal's structure and ground state.", "Ho is calculated as trivalent, with its 4f electrons held in the core, so their moment and levels are left out. Its PAW file is pslibrary's, regenerated with an added f projector that was set by agreement with VASP.", "The ground state's values with spin–orbit coupling are our DFT code's without it, plus the changes that VASP finds in r²SCAN, since our DFT code can't add it with our PAW files that hold 4f electrons in the core."], "values": {"plasma_frequency_eV": 1.92, "rms_fermi_velocity_1e5_m_per_s": 2.93, "resistivity_times_mean_free_path_1e-16_ohm_m2": 40.4}, "structure": {"cell": {"a": 8.76}, "sites": [["Ho", "6c", 0.25, 0, 0.5], ["Os", "8e", 0.25, 0.25, 0.25], ["Si", "2a", 0, 0, 0], ["Si", "24k", 0, 0.138, 0.2785]], "relaxed_in": "r²SCAN", "starting_structure": "a calculated one from the Materials Project"}, "ground_state": {"method": "r²SCAN", "program": "our DFT code", "energy_above_hull_meV_per_atom": 125, "magnetic_order_without_4f_moments": "none"}, "notes_on_the_results": {"notes": ["On their own k-mesh, these sums have 0.28 states per eV and atom at the Fermi level."]}, "run_times": {"this_property": ["Our DFT code, r²SCAN single point with band energies, 7 runs (40 atoms, 5×5×5 k-mesh): from 13 s (bands at 10 k-points) to 1.9 min (bands at 320 k-points) on 16 vCPUs (AMD EPYC), summing to 7.5 min.", "BoltzTraP2, band interpolation and Boltzmann transport, 4 runs (40 atoms, 8 bands): from 2 s (10 irreducible k-points) to 3 s (231 irreducible k-points) on 4 vCPUs (Intel Xeon), summing to 10 s.", "Together these used 2.0 vCPU-hours."]}}